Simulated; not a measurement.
{"material": "amorphous SiO₂/largely crystalline HfO₂ with an oxide layer of 50% Al and 50% Ho, at 10.9×10¹⁴ cations/cm²", "family": "thinner and thicker dipole layers between amorphous silica and largely crystalline hafnia", "design": {"dopant": "Al", "codopant": "Ho", "share": 50, "cations": 12}, "added_cations_1e14_per_cm2": {"Al": 5.44, "Ho": 5.44}, "method": "Learned potentials made this structure. NEP89 quenched the two films, and PET-MAD relaxed them, and then, with every mass set to 25 u, melted the middle of the stack at 5000 K, held it at 3200 K for 4.5 ps, cooled it to 1400 K in 9 ps and then to 100 K, and relaxed it. r²SCAN in our DFT code at 500 eV (PAW, Γ point, dipole correction) then relaxed it for up to 12 steps, towards 0.12 eV/Å. Atoms tagged 0 stayed where the potentials put them, and those tagged 2 moved as one body. The undoped stacks' and crystalline oxides' values were calculated beforehand in our DFT code, with the same PAW files. A threshold shift is the vacuum step of a blank, which is the same stack with a layer of HfO₂, less this stack's. The learned potential is poor for open 4f shells, so it melted Y in place of Ho, and only the DFT relaxation tells the two apart. There Ho is trivalent, with its 4f electrons held in the core, so their levels are left out of the gap. The blank's layer has as many cations as this one. What HSE06 adds to the blank is taken from a blank with eight. No cell was tested for whether bonds still join the silica to the hafnia.", "check_against_measurements": "At this dose the method failed its check. With La, Al and Y, mean shifts from the blank were 0.37 V off, where predicting no shift gives 0.29, though the three came out in the measured order. From the stack with no layer, which wasn't the check's zero, they were 0.20 V off. The measured values were interpolated or scaled from other doses, and the other elements and quantities are unchecked at this one. Measured with Al alone, in other stacks: +40 mV for each 10¹⁴/cm² (Suarez-Segovia et al., IEEE Electron Device Letters), and +0.12 V for 0.56 nm of its oxide (Zheng et al., IEEE Transactions on Electron Devices, 2022). No measured shift was compared for Ho.", "limits": "There is no silicon channel, gate metal or fixed charge, and the layer was put at the interface by hand. The potentials have no explicit long-range electrostatics. PET-MAD's energies favour large dipoles more than r²SCAN's do, so it probably exaggerates differences between layers. The slab's free faces can set its gap. The melt's height is fixed by an assumed volume for each oxide, which the added thickness mostly repeats.", "note": "This is one small glass. Its step scatters from glass to glass by 0.6 to 1.2 V, depending on the layer, so only the mean of many is a prediction. A state's shares are as our DFT code divides it among the atoms, and another division would give other shares.", "caution": "Some of these results are doubtful; see the notes after them.", "zero_of_the_shifts": "The blank only adds HfO₂ to HfO₂, which should shift nothing, yet its vacuum step lies 0.41 ± 0.05 V from that of the stack with no layer, for an unknown cause. So the zero of these shifts is unsure by about that much, and those from the blank were mostly more negative than the measured ones. This layer's mean shift is negative from the blank and positive from the stack with no layer, so the calculation doesn't show which way it moves a threshold.", "threshold_shift_of_all_cells_V": {"mean": -0.282, "standard_error": 0.087, "cells": 128, "mean_from_the_stack_with_no_layer": 0.128}, "r2SCAN": {"vacuum_step_hafnia_less_silica_eV": -2.059, "slab_gap_eV": 3.892, "highest_filled_state_shares": {"O": 0.95, "Si": 0.03, "Hf": 0.0, "Ho": 0.02, "Al": 0.0}, "lowest_empty_state_shares": {"O": 0.45, "Si": 0.0, "Hf": 0.44, "Ho": 0.1, "Al": 0.02}, "threshold_shift_V": 0.114, "largest_force_left_eV_per_angstrom": 0.057, "dopants": {"Al": {"effective_coordination_number": 4.12, "oxygen_bond_angstrom": 1.803, "share_of_its_oxygens_on_Si": 0.14, "share_of_its_oxygens_on_Hf": 0.77}, "Ho": {"effective_coordination_number": 5.14, "oxygen_bond_angstrom": 2.258, "share_of_its_oxygens_on_Si": 0.28, "share_of_its_oxygens_on_Hf": 0.6}}, "Si_O_Si_bridges": 44, "oxygens_on_one_Si": 8, "O_O_bonds": 0}, "structure_from_the_learned_potentials": {"cell_angstrom": [10.5, 10.5, 30.0], "elements": "O O O O O Si Si O O O O O O O Si O O Si O O O Si Si Si Si O O Si O O O Si O Si O O O O O O O Si O O O Si O Si O O Si Si O O Si O Si O O Si Si O O O Si O Si O O Si O Si Hf Hf Hf Hf Hf O O O O Hf O O Hf O Hf Hf Hf O O O O Hf O Hf O O O O O O O O O O O O O O O Hf Hf O Hf O Hf O O O Hf O Hf O O O O Hf O Hf O Hf Hf Hf O O O O O O O O O Hf O Ho Ho O O Al O O O Al O O O Ho Al Ho O O O O O Al Ho O Al O O Ho O Al", "tags": "111011110011111000011110100010110000011011011000010000010010110001100001212121212122212122111222111222212211211212212212111122111111212212212211111111111111111111111111111111", "positions_angstrom": [[4.315, 8.48, 12.074], [2.501, 9.758, 10.72], [2.108, 4.528, 10.101], [6.349, 4.383, 5.799], [7.063, 8.772, 9.511], [4.248, 6.869, 12.406], [2.293, 4.62, 11.714], [5.427, 6.058, 11.662], [3.03, 7.819, 6.152], [0.044, 4.913, 8.53], [10.082, 0.213, 10.105], [9.27, 3.217, 9.93], [8.347, 9.425, 11.729], [8.575, 3.722, 12.587], [3.351, 9.828, 12.121], [4.617, 9.996, 6.32], [5.6, 1.878, 5.806], [1.66, 4.864, 8.586], [2.139, 3.711, 7.554], [10.285, 6.694, 13.764], [7.868, 6.805, 11.17], [8.199, 3.176, 11.152], [2.617, 9.822, 9.088], [7.954, 4.515, 6.064], [6.668, 5.794, 10.643], [3.749, 8.804, 8.501], [10.024, 2.492, 7.485], [2.183, 3.877, 5.933], [4.745, 2.404, 10.344], [4.959, 3.397, 7.879], [2.511, 9.587, 13.52], [0.3, 5.131, 13.953], [3.728, 3.622, 5.503], [8.817, 10.15, 6.2], [9.662, 0.844, 5.468], [1.021, 2.878, 5.338], [1.15, 9.013, 8.498], [7.022, 4.217, 10.612], [6.321, 6.326, 9.155], [2.187, 6.271, 7.991], [0.903, 4.534, 12.575], [4.51, 2.357, 11.978], [5.723, 0.973, 8.278], [9.61, 8.229, 9.78], [3.167, 0.899, 8.738], [6.803, 7.678, 8.351], [1.872, 5.429, 5.524], [10.202, 9.527, 8.982], [5.679, 7.827, 7.182], [9.279, 4.734, 18.879], [5.149, 3.364, 6.251], [10.038, 2.383, 5.857], [9.385, 9.998, 7.701], [8.171, 4.303, 7.679], [5.798, 0.552, 6.696], [3.238, 3.396, 12.199], [9.48, 3.697, 8.427], [8.848, 3.365, 5.317], [10.153, 0.386, 12.772], [4.233, 8.568, 6.986], [8.211, 8.282, 10.594], [8.061, 1.529, 11.321], [7.244, 10.468, 6.316], [8.555, 5.945, 5.547], [9.135, 7.288, 6.266], [7.302, 5.987, 14.25], [4.546, 1.967, 8.816], [8.223, 7.359, 7.625], [0.26, 7.228, 6.444], [1.817, 6.752, 6.48], [8.934, 8.699, 5.465], [9.185, 0.356, 11.49], [0.999, 1.371, 24.246], [5.264, 5.098, 20.572], [3.594, 3.121, 23.161], [7.864, 10.128, 19.274], [8.842, 6.621, 23.138], [1.109, 10.135, 20.638], [2.477, 4.87, 22.866], [6.051, 4.521, 18.616], [7.722, 4.872, 22.854], [2.768, 6.734, 19.192], [4.964, 3.125, 24.635], [7.406, 10.115, 24.671], [6.258, 1.369, 24.258], [1.147, 5.773, 17.696], [3.594, 6.623, 23.159], [2.871, 2.923, 19.308], [8.84, 10.121, 23.137], [2.151, 3.118, 24.683], [8.173, 3.32, 17.121], [9.093, 10.246, 20.975], [6.292, 9.833, 20.505], [6.259, 4.871, 24.255], [10.209, 3.12, 24.613], [1.003, 4.868, 24.248], [1.601, 1.283, 18.765], [6.841, 9.762, 17.582], [3.846, 10.203, 21.095], [5.004, 1.377, 22.676], [5.004, 8.371, 22.675], [7.408, 6.621, 24.669], [2.149, 6.621, 24.675], [8.103, 0.921, 15.819], [7.723, 8.37, 22.85], [10.251, 1.374, 22.657], [3.85, 2.919, 21.024], [9.082, 3.066, 20.892], [10.252, 8.375, 22.658], [9.269, 8.664, 18.898], [3.613, 4.831, 19.2], [6.26, 8.368, 24.253], [7.139, 9.617, 15.644], [7.407, 3.122, 24.671], [1.003, 8.372, 24.246], [1.133, 6.508, 20.406], [3.592, 10.124, 23.158], [4.963, 10.124, 24.63], [1.097, 3.286, 20.266], [2.148, 10.121, 24.679], [9.995, 4.663, 16.913], [9.215, 6.663, 21.052], [5.407, 1.35, 20.695], [8.786, 8.565, 14.955], [10.21, 6.622, 24.613], [4.963, 6.622, 24.634], [5.608, 4.725, 15.806], [0.007, 1.385, 20.4], [5.374, 0.026, 15.296], [10.46, 8.32, 20.512], [4.134, 1.218, 19.152], [10.307, 4.971, 20.588], [8.84, 3.122, 23.138], [7.666, 3.386, 19.188], [2.476, 1.373, 22.863], [10.251, 4.869, 22.66], [1.428, 4.992, 15.149], [2.478, 8.374, 22.865], [5.002, 4.876, 22.675], [3.349, 10.287, 17.138], [10.207, 10.127, 24.612], [7.722, 1.37, 22.86], [6.371, 3.276, 20.816], [2.786, 10.028, 19.357], [3.723, 6.557, 21.05], [5.241, 1.078, 17.221], [0.036, 8.25, 17.073], [1.833, 7.786, 15.775], [4.36, 6.759, 14.034], [8.783, 6.761, 14.757], [6.749, 1.5, 19.021], [0.14, 2.664, 16.712], [9.284, 6.496, 16.456], [4.711, 4.633, 17.338], [1.485, 8.423, 18.803], [5.915, 7.94, 15.699], [3.708, 6.168, 17.083], [3.847, 8.817, 15.368], [2.164, 6.126, 16.236], [0.289, 9.25, 13.929], [2.863, 6.13, 12.002], [9.268, 1.201, 18.691], [4.077, 0.772, 12.244], [3.769, 3.0, 17.303], [5.708, 2.817, 12.937], [5.768, 6.312, 15.049], [7.28, 3.7, 14.244], [0.46, 10.187, 15.965], [9.093, 1.8, 16.937], [6.179, 6.807, 20.521], [9.535, 4.476, 14.814], [1.751, 1.253, 16.522], [4.043, 8.356, 19.311], [5.214, 8.304, 20.772]]}, "structure_after_r2SCAN": {"cell_angstrom": [10.5, 10.5, 30.0], "elements": "O O O O O Si Si O O O O O O O Si O O Si O O O Si Si Si Si O O Si O O O Si O Si O O O O O O O Si O O O Si O Si O O Si Si O O Si O Si O O Si Si O O O Si O Si O O Si O Si Hf Hf Hf Hf Hf O O O O Hf O O Hf O Hf Hf Hf O O O O Hf O Hf O O O O O O O O O O O O O O O Hf Hf O Hf O Hf O O O Hf O Hf O O O O Hf O Hf O Hf Hf Hf O O O O O O O O O Hf O Ho Ho O O Al O O O Al O O O Ho Al Ho O O O O O Al Ho O Al O O Ho O Al", "tags": "111011110011111000011110100010110000011011011000010000010010110001100001212121212122212122111222111222212211211212212212111122111111212212212211111111111111111111111111111111", "positions_angstrom": [[4.294, 8.533, 11.955], [2.456, 9.811, 10.666], [2.197, 4.465, 10.036], [6.349, 4.383, 5.799], [7.062, 8.776, 9.511], [4.199, 6.923, 12.278], [2.319, 4.629, 11.629], [5.397, 6.09, 11.607], [3.03, 7.819, 6.152], [0.044, 4.913, 8.53], [10.06, 0.228, 10.072], [9.251, 3.21, 9.919], [8.366, 9.43, 11.72], [8.557, 3.618, 12.538], [3.343, 9.889, 12.028], [4.617, 9.996, 6.32], [5.6, 1.878, 5.806], [1.66, 4.864, 8.586], [2.139, 3.711, 7.554], [10.243, 6.803, 13.446], [7.856, 6.812, 11.158], [8.142, 3.145, 11.098], [2.609, 9.843, 9.039], [7.954, 4.515, 6.064], [6.657, 5.804, 10.621], [3.749, 8.804, 8.501], [10.024, 2.492, 7.485], [2.183, 3.877, 5.933], [4.734, 2.443, 10.315], [4.959, 3.397, 7.879], [2.488, 9.655, 13.409], [0.242, 5.243, 13.663], [3.728, 3.622, 5.503], [8.817, 10.15, 6.2], [9.662, 0.844, 5.468], [1.021, 2.878, 5.338], [1.15, 9.013, 8.498], [6.993, 4.23, 10.602], [6.314, 6.328, 9.135], [2.187, 6.271, 7.991], [0.86, 4.553, 12.351], [4.518, 2.396, 11.943], [5.723, 0.973, 8.278], [9.619, 8.228, 9.786], [3.165, 0.915, 8.692], [6.803, 7.678, 8.351], [1.872, 5.429, 5.524], [10.202, 9.527, 8.982], [5.679, 7.827, 7.182], [9.247, 4.837, 18.476], [5.149, 3.364, 6.251], [10.038, 2.383, 5.857], [9.385, 9.998, 7.701], [8.171, 4.303, 7.679], [5.798, 0.552, 6.696], [3.249, 3.438, 12.208], [9.48, 3.697, 8.427], [8.848, 3.365, 5.317], [10.114, 0.507, 12.688], [4.233, 8.568, 6.986], [8.213, 8.283, 10.584], [7.955, 1.497, 11.198], [7.244, 10.468, 6.316], [8.555, 5.945, 5.547], [9.135, 7.288, 6.266], [7.278, 6.057, 14.023], [4.542, 1.978, 8.794], [8.223, 7.359, 7.625], [0.26, 7.228, 6.444], [1.817, 6.752, 6.48], [8.934, 8.699, 5.465], [9.137, 0.401, 11.423], [0.951, 1.508, 23.807], [5.248, 5.244, 20.148], [3.546, 3.258, 22.722], [7.82, 10.279, 18.85], [8.794, 6.758, 22.698], [1.056, 10.28, 20.218], [2.429, 5.007, 22.426], [6.053, 4.676, 18.22], [7.674, 5.009, 22.414], [2.727, 6.852, 18.797], [4.917, 3.262, 24.195], [7.359, 10.252, 24.232], [6.211, 1.506, 23.818], [1.204, 5.8, 17.392], [3.547, 6.76, 22.719], [2.827, 3.047, 18.865], [8.792, 10.258, 22.698], [2.103, 3.256, 24.243], [8.14, 3.443, 16.672], [9.037, 10.412, 20.548], [6.25, 9.994, 20.08], [6.211, 5.008, 23.815], [10.161, 3.258, 24.174], [0.955, 5.005, 23.809], [1.55, 1.409, 18.326], [6.805, 9.937, 17.156], [3.808, 10.338, 20.665], [4.956, 1.514, 22.236], [4.956, 8.508, 22.235], [7.36, 6.758, 24.23], [2.102, 6.758, 24.235], [7.956, 1.119, 15.39], [7.675, 8.507, 22.411], [10.203, 1.511, 22.217], [3.806, 3.069, 20.585], [9.045, 3.189, 20.469], [10.204, 8.512, 22.219], [9.212, 8.808, 18.503], [3.636, 4.948, 18.731], [6.213, 8.505, 23.814], [7.081, 9.747, 15.224], [7.359, 3.259, 24.232], [0.955, 8.509, 23.806], [1.086, 6.648, 20.01], [3.544, 10.261, 22.718], [4.915, 10.261, 24.19], [1.059, 3.423, 19.826], [2.1, 10.258, 24.239], [10.045, 4.768, 16.565], [9.17, 6.794, 20.613], [5.368, 1.513, 20.262], [8.785, 8.651, 14.715], [10.162, 6.759, 24.173], [4.915, 6.76, 24.195], [5.566, 4.805, 15.517], [-0.042, 1.523, 19.961], [5.27, 0.077, 14.94], [10.419, 8.448, 20.091], [4.089, 1.351, 18.73], [10.283, 5.105, 20.163], [8.792, 3.259, 22.699], [7.633, 3.511, 18.754], [2.428, 1.51, 22.424], [10.204, 5.006, 22.221], [1.368, 5.111, 14.865], [2.43, 8.512, 22.425], [4.954, 5.013, 22.236], [3.295, 10.399, 16.782], [10.159, 10.264, 24.172], [7.675, 1.507, 22.42], [6.349, 3.406, 20.401], [2.731, 10.157, 18.94], [3.654, 6.621, 20.622], [5.178, 1.204, 16.801], [-0.054, 8.408, 16.713], [1.738, 7.901, 15.472], [4.272, 6.831, 13.902], [8.756, 6.842, 14.489], [6.691, 1.646, 18.578], [0.115, 2.745, 16.289], [9.319, 6.603, 16.169], [4.637, 4.762, 17.01], [1.431, 8.541, 18.411], [5.933, 8.046, 15.404], [3.699, 6.37, 16.701], [3.821, 8.854, 15.167], [2.137, 6.258, 15.9], [0.269, 9.287, 13.676], [2.824, 6.171, 11.871], [9.21, 1.34, 18.254], [4.07, 0.818, 12.18], [3.716, 3.111, 16.891], [5.711, 2.817, 12.917], [5.756, 6.402, 14.81], [7.277, 3.74, 14.194], [0.354, 10.316, 15.661], [9.054, 1.91, 16.488], [6.119, 6.972, 20.115], [9.488, 4.642, 14.544], [1.714, 1.343, 16.086], [3.998, 8.484, 18.914], [5.19, 8.488, 20.341]]}, "notes_on_the_results": {"known_limit": "Where our DFT code holds a lanthanide's 4f shell in the core, it uses pslibrary's PAW files with an added f projector. That projector was set by agreement with VASP, so a repeat in VASP isn't wholly independent. "}, "run_times": ["melt and quench of 2 cells with the learned potential PET-MAD, 64 runs (174 atoms): 2,247 to 5,195 s each on 4 vCPUs (AMD EPYC, Intel Xeon).", "r²SCAN relaxation in our DFT code, 128 runs (174 atoms): 154 to 872 s each on 16 vCPUs (AMD EPYC, Intel Xeon).", "HSE06 single point in our DFT code, 4 runs (174 atoms): 819 to 1,365 s each on 16 vCPUs (AMD EPYC, Intel Xeon)."]}